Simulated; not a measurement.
{"formula": "MnO2", "space_group": "C2/m", "property": "electronic permittivity and Born charges", "method": {"name": "HSE06 perturbation theory, with the ions held, on the structure from r²SCAN+U (U = 1.7 eV on Mn), in its magnetic order", "program": "dft", "known_error": "In our tests of HSE06 on 15 magnetic insulators, beside four in which it gave no value or didn't finish, the electronic permittivity was typically 6% from the measured one, and no crystal's mean error was much over 10%, except in two compounds of Eu, whose values were 20 and 51% too high."}, "notes": ["The indices and the reflectance, at normal incidence, hold well below the gap and above the vibrations, and the polarisability is by Clausius and Mossotti's relation. A single permittivity is a mean over directions, and the single index and the reflectance follow from the mean electronic permittivity. The principal indices are listed lowest first, and the birefringence is their spread.", "Tensors have x along a and y in the plane of a and b, and a Born tensor is that of the atom at its site's listed position, with a row for each direction of the field. An element's sites are numbered in the structure's order.", "The structure's stability wasn't tested in HSE06.", "The remaining notes are on the crystal's structure and ground state.", "In our tests on oxides, the gap in r²SCAN with a U missed measured ones by 0.5 eV on average, and was about as often too wide as too narrow.", "r²SCAN+U can choose the wrong magnetic order, or give one to a crystal that really has none."], "caution": "Some of these results are doubtful; see the notes after them.", "values": {"electronic_permittivity": 7.53, "refractive_index": 2.74, "principal_refractive_indices": [2.427, 2.834, 2.944], "birefringence": 0.517, "reflectance_below_the_gap": 0.217, "electronic_polarisability_Å3_per_formula_unit": 4.76, "electronic_permittivity_tensor": [[8.03, 0, -0.12], [0, 8.67, 0], [-0.12, 0, 5.9]], "born_charges_e": [{"site": "Mn1", "mean": 5.38, "tensor": [[5.26, 0, 1.22], [0, 5.83, 0], [0.98, 0, 5.04]]}, {"site": "Mn2", "mean": 4.75, "tensor": [[5.36, 0, -0.8], [0, 5.88, 0], [-0.72, 0, 3.02]]}, {"site": "O1", "mean": -2.57, "tensor": [[-2.42, 0, -1.83], [0, -3.01, 0], [-1.43, 0, -2.27]]}, {"site": "O2", "mean": -2.1, "tensor": [[-2.57, 0, 0.11], [0, -2.84, 0], [0.04, 0, -0.9]]}, {"site": "O3", "mean": -2.77, "tensor": [[-3.01, 0, 1.92], [0, -2.95, 0], [1.62, 0, -2.36]]}]}, "measured": ["Measured on MnO2 (phase not stated): refractive index 2.25 (at 589 nm).", "Measured on MnO2 (phase not stated): refractive index 2.4."], "structure": {"cell": {"a": 13.619, "b": 2.87, "c": 4.467, "beta": 92.57}, "sites": [["Mn", "2a", 0, 0, 0], ["Mn", "4i", 0.3412, 0, 0.4788], ["O", "4i", 0.0994, 0, 0.3104], ["O", "4i", 0.2281, 0, 0.7148], ["O", "4i", 0.4378, 0, 0.1873]], "relaxed_in": "r²SCAN+U (U = 1.7 eV on Mn)", "starting_structure": "a calculated one from the Materials Project"}, "ground_state": {"method": "r²SCAN+U", "program": "dft", "energy_above_hull_meV_per_atom": 0, "magnetic_order": "ferrimagnetic"}, "notes_on_the_results": {"notes": ["Where the gap without exact exchange is narrow or closed, as it is here, HSE06's electronic permittivity can be far off."]}, "run_times": {"this_property": ["HSE06 single point (9 atoms, 135 k-points, spin-polarised): 25 s on 16 vCPUs (AMD EPYC).", "HSE06 DFPT permittivity and Born charges with their ground state (9 atoms, 135 k-points, spin-polarised): 11 min on 32 vCPUs (AMD EPYC).", "Together these used 6.2 vCPU-hours."]}}